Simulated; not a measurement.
{"formula": "CdSiAs2", "space_group": "I-42d", "property": "large polarons", "method": {"name": "r²SCAN, by Fröhlich's model and Feynman's solution of it, from the band masses, the Born charges and the vibrations at Γ", "program": "dft", "known_error": "In our tests on six simple semiconductors and halides, the electrons' coupling lay within 20% of the value that follows from measurements in five (listed by Devreese, arXiv:cond-mat/0004497) and was half of it in CuCl (whose measured phonon we took from memory), and holes, edges of d or f bands and compounds of Pb, Bi or Po weren't tested."}, "notes": ["Spin–orbit coupling is left out. Where an edge is made of the levels of As, other than s levels, it can change that carrier's mass severalfold, and the other values change with the mass.", "Masses are in electron masses, at the polar phonons' energy from each band edge, and α is the Fröhlich coupling. The model leaves out short-range forces, which can trap a carrier whatever its α."], "caution": "Some of these results are doubtful; see the notes after them.", "structure": {"cell": {"a": 5.918, "c": 10.934}, "sites": [["Cd", "4a", 0, 0, 0], ["Si", "4b", 0, 0, 0.5], ["As", "8d", 0.2905, 0.25, 0.125]], "relaxed_in": "r²SCAN", "starting_structure": "a calculated one from the Materials Project"}, "values": {"electron_frohlich_coupling": 0.102, "electron_polaron_binding_meV": 2.8, "electron_polaron_mass_m_e": 0.082, "hole_frohlich_coupling": 0.173, "hole_polaron_binding_meV": 4.7, "hole_polaron_mass_m_e": 0.22, "mean_longitudinal_polar_phonon_meV": 27}, "ground_state": {"method": "r²SCAN", "program": "dft", "energy_above_hull_meV_per_atom": 0, "magnetic_order": "none"}, "notes_on_the_results": {"notes": ["ε∞ is 11.43 and ε₀ is 13.9, and 1/ε∞ − 1/ε₀, as a mean over directions, is 0.0156. The longitudinal polar modes that screen most lie between 15 and 49 meV. One mean stands for them only roughly.", "Electrons, at Γ: the conductivity mass is 0.080, and α uses ⟨√m⟩² = 0.078. Summed over the polar modes, α is 0.10, and with a mean phonon of 27 meV the length √(ħ/2mω) is 42.4 Å. The polaron is bound by 2.8 meV, and its mass is 0.082.", "Holes, at Γ: the conductivity mass is 0.21, and α uses ⟨√m⟩² = 0.22. Summed over the polar modes, α is 0.17, and with a mean phonon of 27 meV the length √(ħ/2mω) is 25.4 Å. The polaron is bound by 4.7 meV, and its mass is 0.22. With the band's anisotropy, the coupling adds to the polaron's mass, to first order, as α = 0.21 would in a round band. By direction and band, the masses run from about 0.074 to 0.40 or more, so one mass stands for them only roughly.", "Each band within 0.12 eV of an edge is calculated out to 0.4 Å⁻¹ from it, and interpolated smoothly between the calculated directions. The conductivity mass is from the carriers' mean squared speed in those bands, by Boltzmann's weights. Their kT is set to two fifths of the phonons' energy, so that a parabolic band's current would be carried at that energy.", "For the coupling and the range of masses, a band is taken as a parabola in each direction, which understates α and the polaron's mass where it flattens further out. Where it doesn't reach the phonons' energy, the parabola is fitted where it comes nearest to that, and is rough. In the coupling, a split-off band counts by its Boltzmann factor at 300 K, or is left out if it's over 0.04 eV away and flat in some direction. A polaron's mass is the conductivity mass times the factor that Feynman's whole solution gives for the ellipsoid that best fits its band.", "With so narrow a calculated gap, ε∞ and a light band's mass can be far off, and the polarons' values with them.", "The remaining notes are on the crystal's structure and ground state.", "At its size, the gap in r²SCAN is typically 20 to 40% too narrow, by our tests, and can be under half the real one."]}, "run_times": {"this_property": ["r²SCAN DFPT Γ-point phonons, permittivity and Born charges with their ground state (8 atoms, 147 k-points, 256-point k-mesh for the field's response in a reduced basis): 6.3 min on 16 vCPUs (Intel Xeon).", "r²SCAN DFPT permittivity and Born charges with their ground state (8 atoms, 432 k-points, 1,344-point k-mesh for the field's response in a reduced basis): 22 min on 16 vCPUs (Intel Xeon).", "r²SCAN single point with band energies (8 atoms, 75 k-points, bands at 49 k-points): 23 s on 4 vCPUs (AMD EPYC).", "Together these used 7.5 vCPU-hours."]}}